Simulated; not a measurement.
{"material": "amorphous In₂O₃ on 4H-SiC", "family": "amorphous insulators on GaN and silicon carbide", "design": {"channel": "4H-SiC", "host": "In", "guest": null, "share": 0.4, "nitrogen": 0}, "what": "one cell of amorphous In₂O₃", "formula": "In46O69", "method": "Quenched from the melt with the learned potential PET-MAD, which also gave the vibrations, and relaxed with its cell in r²SCAN (our DFT code). The gap with vibrations is from one snapshot, so its difference from the gap at rest is noisy. A gap is at Γ. It passes over one filled level for every 20 anions, and up to as many empty ones that are spread over fewer than ten atoms. The optical permittivity is from r²SCAN in VASP.", "check_against_measurements": {"summary": "Barriers for holes were compared with 18 photoemission values from three groups, mostly of simple oxides on GaN. A change of insulator within one group's values was 0.63 eV off, against 1.03 eV for predicting no change, but among the metal oxides alone it was hardly better than predicting no change. Barriers for electrons failed the same check (1.6 eV off, no better than no change), and oxynitrides, the interface's own dipole and the other properties are unchecked.", "properties": {"barrier for holes": {"bar": "missed, with an error in a change of 0.63 eV, where 0.5 was allowed and predicting no change gives 1.03", "least_change_taken_as_resolved": "0.65 eV"}}, "failed": {"barrier for electrons": "an error in a change of 1.63 eV, against a bar of 0.50 and 1.60 for predicting no change"}}, "caveats": ["The hybrid's gaps of these glasses can miss those of real films by about 2 eV either way. Silica's is 9.9 eV against a measured 8.9 (Afanas'ev and Stesmans, 2000), and MgO's barriers on GaN are 2.3 eV for holes and 0.1 for electrons, against a measured 1.2 and 2.8 (Supardan and colleagues, 2019)."], "caution": "Some of these results are doubtful; see the notes after them.", "quench_ps": 14.1, "partly_crystallised": false, "density_g_cm3": 6.804, "optical_permittivity_zz": 4.72, "gap_ev": {"r2scan": 1.107, "hse06": 2.057, "dielectric_dependent_pbe0": 2.433, "dielectric_dependent_pbe0_with_vibrations": 2.191}, "cations": {"In": {"anions_around": 5.522, "median_bond_angstrom": 2.168}}, "largest_force_left_ev_angstrom": 0.051, "structure_from_learned_potential": {"lattice_angstrom": [[11.586, 0.0, 0.0], [0.0, 11.586, 0.0], [0.0, 0.0, 11.586]], "sites_fractional": [["O", 0.6726, 0.1784, 0.88], ["O", 0.2912, 0.3446, 0.7328], ["O", 0.7707, 0.2407, 0.4389], ["O", 0.2509, 0.7445, 0.5965], ["In", 0.8198, 0.9729, 0.7013], ["In", 0.1479, 0.653, 0.9796], ["In", 0.0511, 0.8082, 0.6971], ["In", 0.695, 0.0613, 0.4484], ["O", 0.502, 0.8366, 0.4925], ["In", 0.547, 0.4912, 0.2754], ["O", 0.9771, 0.6267, 0.3454], ["In", 0.1005, 0.4773, 0.3025], ["In", 0.9759, 0.7308, 0.1931], ["O", 0.1371, 0.0325, 0.0722], ["In", 0.2231, 0.9409, 0.2277], ["In", 0.8553, 0.2546, 0.8597], ["In", 0.95, 0.4584, 0.057], ["O", 0.8099, 0.7981, 0.2012], ["O", 0.2457, 0.5228, 0.8926], ["In", 0.605, 0.7711, 0.3599], ["O", 0.7207, 0.6397, 0.8172], ["In", 0.4881, 0.2685, 0.4562], ["O", 0.8066, 0.3635, 0.9952], ["In", 0.5112, 0.2639, 0.9523], ["O", 0.0569, 0.1161, 0.3232], ["O", 0.3081, 0.6877, 0.0703], ["In", 0.9579, 0.4745, 0.7124], ["In", 0.1594, 0.7561, 0.431], ["O", 0.8592, 0.4901, 0.5328], ["O", 0.1123, 0.5126, 0.6287], ["O", 0.0712, 0.3402, 0.4343], ["O", 0.9382, 0.6574, 0.7015], ["O", 0.1885, 0.9444, 0.4762], ["In", 0.4685, 0.4038, 0.6855], ["O", 0.608, 0.8741, 0.0353], ["O", 0.3175, 0.3213, 0.4494], ["O", 0.2037, 0.1544, 0.8578], ["O", 0.5271, 0.425, 0.8491], ["O", 0.6567, 0.1126, 0.1371], ["In", 0.3062, 0.8632, 0.7383], ["In", 0.8333, 0.5226, 0.3509], ["In", 0.4972, 0.0539, 0.2236], ["O", 0.1827, 0.1796, 0.5879], ["In", 0.3505, 0.6573, 0.2531], ["O", 0.7952, 0.3827, 0.7447], ["O", 0.0015, 0.7992, 0.5227], ["O", 0.7458, 0.8235, 0.6174], ["O", 0.4202, 0.1615, 0.0936], ["In", 0.3555, 0.3126, 0.1764], ["O", 0.4399, 0.1301, 0.8556], ["In", 0.0071, 0.9537, 0.9439], ["In", 0.1836, 0.3383, 0.8878], ["In", 0.4035, 0.5207, 0.9931], ["O", 0.3912, 0.0016, 0.6487], ["O", 0.3414, 0.3463, 0.9945], ["O", 0.5881, 0.3854, 0.0627], ["O", 0.0487, 0.3088, 0.0092], ["O", 0.5193, 0.0949, 0.4186], ["In", 0.2024, 0.1952, 0.3927], ["In", 0.6856, 0.7233, 0.0926], ["O", 0.3554, 0.9043, 0.9012], ["In", 0.6911, 0.021, 0.9703], ["O", 0.0735, 0.8553, 0.2835], ["In", 0.9281, 0.2488, 0.3577], ["O", 0.804, 0.6008, 0.0341], ["O", 0.9422, 0.405, 0.2441], ["O", 0.4801, 0.2249, 0.6403], ["O", 0.1322, 0.9538, 0.7685], ["In", 0.3109, 0.0587, 0.9809], ["O", 0.5053, 0.309, 0.2822], ["O", 0.3186, 0.0723, 0.3168], ["O", 0.3648, 0.5279, 0.6157], ["In", 0.8506, 0.6921, 0.5461], ["In", 0.0568, 0.1872, 0.1397], ["O", 0.3775, 0.9397, 0.1288], ["O", 0.073, 0.5749, 0.1315], ["In", 0.4412, 0.8031, 0.0186], ["O", 0.5805, 0.4056, 0.5377], ["O", 0.7312, 0.66, 0.4174], ["O", 0.8467, 0.0042, 0.3765], ["O", 0.6318, 0.9423, 0.2983], ["In", 0.2393, 0.5928, 0.723], ["In", 0.8853, 0.6872, 0.8821], ["In", 0.5632, 0.084, 0.7293], ["In", 0.3199, 0.1616, 0.7113], ["In", 0.6754, 0.4989, 0.9302], ["In", 0.6257, 0.7725, 0.7452], ["O", 0.1848, 0.2981, 0.2271], ["O", 0.0152, 0.7779, 0.0136], ["O", 0.5561, 0.6837, 0.2081], ["In", 0.0631, 0.1229, 0.7172], ["In", 0.7211, 0.2883, 0.1489], ["O", 0.217, 0.5967, 0.3624], ["O", 0.854, 0.9865, 0.0382], ["In", 0.795, 0.9855, 0.2072], ["O", 0.3145, 0.8156, 0.3313], ["O", 0.7056, 0.0947, 0.6231], ["O", 0.9124, 0.8567, 0.8155], ["O", 0.6576, 0.9437, 0.8049], ["O", 0.8751, 0.1856, 0.1913], ["In", 0.1958, 0.3693, 0.5742], ["In", 0.7456, 0.3549, 0.5752], ["O", 0.5379, 0.6403, 0.9779], ["O", 0.39, 0.4946, 0.179], ["O", 0.0259, 0.3066, 0.766], ["In", 0.3719, 0.9619, 0.4649], ["O", 0.7122, 0.4352, 0.2603], ["O", 0.9199, 0.09, 0.8334], ["In", 0.4222, 0.6826, 0.5472], ["In", 0.0119, 0.9719, 0.4403], ["O", 0.9959, 0.54, 0.8948], ["O", 0.9549, 0.0376, 0.5993], ["O", 0.1757, 0.7334, 0.8135], ["O", 0.4738, 0.6115, 0.3917], ["O", 0.4543, 0.7392, 0.7229]]}, "structure_after_r2scan": {"lattice_angstrom": [[11.506, -0.196, -0.28], [-0.196, 11.677, -0.073], [-0.28, -0.073, 11.61]], "sites_fractional": [["O", 0.6732, 0.1758, 0.8807], ["O", 0.2992, 0.3408, 0.7302], ["O", 0.7658, 0.2416, 0.4315], ["O", 0.2553, 0.7466, 0.5896], ["In", 0.8167, 0.9689, 0.7028], ["In", 0.1517, 0.652, 0.9729], ["In", 0.0517, 0.8121, 0.695], ["In", 0.699, 0.0648, 0.45], ["O", 0.5065, 0.8431, 0.4922], ["In", 0.5446, 0.4666, 0.3316], ["O", 0.9919, 0.6251, 0.3339], ["In", 0.106, 0.4731, 0.2963], ["In", 0.9664, 0.723, 0.1798], ["O", 0.13, 0.0367, 0.069], ["In", 0.2119, 0.9476, 0.2402], ["In", 0.8477, 0.2507, 0.8625], ["In", 0.9544, 0.4584, 0.0539], ["O", 0.8071, 0.8054, 0.1994], ["O", 0.249, 0.525, 0.8859], ["In", 0.6086, 0.7808, 0.3618], ["O", 0.7208, 0.6362, 0.8285], ["In", 0.4702, 0.2481, 0.4635], ["O", 0.8028, 0.3684, 0.9913], ["In", 0.5057, 0.2624, 0.9457], ["O", 0.0617, 0.1118, 0.3048], ["O", 0.3155, 0.6804, 0.0706], ["In", 0.9632, 0.4781, 0.7105], ["In", 0.1501, 0.7445, 0.4228], ["O", 0.8521, 0.4971, 0.5302], ["O", 0.1143, 0.5147, 0.6225], ["O", 0.0644, 0.3324, 0.4298], ["O", 0.9375, 0.6584, 0.705], ["O", 0.1869, 0.9405, 0.46], ["In", 0.4673, 0.4037, 0.6779], ["O", 0.6086, 0.8546, 0.0003], ["O", 0.3118, 0.3258, 0.4668], ["O", 0.2043, 0.1583, 0.8569], ["O", 0.5432, 0.4081, 0.8384], ["O", 0.648, 0.1094, 0.1362], ["In", 0.3123, 0.8662, 0.7439], ["In", 0.8421, 0.5254, 0.3465], ["In", 0.4912, 0.0736, 0.2311], ["O", 0.1782, 0.1676, 0.5838], ["In", 0.3587, 0.6572, 0.2582], ["O", 0.81, 0.3699, 0.7329], ["O", 0.9963, 0.7927, 0.5188], ["O", 0.7348, 0.812, 0.6304], ["O", 0.4107, 0.167, 0.0894], ["In", 0.3554, 0.3163, 0.1716], ["O", 0.4403, 0.1198, 0.8542], ["In", 0.9964, 0.9549, 0.9554], ["In", 0.1857, 0.3415, 0.8801], ["In", 0.4021, 0.5251, 0.0081], ["O", 0.3953, 0.0022, 0.6477], ["O", 0.3411, 0.3536, 0.9929], ["O", 0.5858, 0.3729, 0.0653], ["O", 0.0386, 0.3046, 0.9931], ["O", 0.5181, 0.0848, 0.4251], ["In", 0.1992, 0.2015, 0.3892], ["In", 0.6788, 0.7177, 0.0975], ["O", 0.3476, 0.9007, 0.916], ["In", 0.6789, 0.0206, 0.9723], ["O", 0.0609, 0.8534, 0.2771], ["In", 0.924, 0.2316, 0.3534], ["O", 0.8213, 0.6108, 0.0524], ["O", 0.9383, 0.4059, 0.2367], ["O", 0.4852, 0.2253, 0.6439], ["O", 0.1501, 0.9563, 0.7507], ["In", 0.3018, 0.0571, 0.9808], ["O", 0.4953, 0.2883, 0.2918], ["O", 0.3166, 0.0829, 0.3236], ["O", 0.3819, 0.5413, 0.6236], ["In", 0.8377, 0.6911, 0.5544], ["In", 0.0529, 0.192, 0.1317], ["O", 0.3682, 0.9521, 0.1427], ["O", 0.0852, 0.5728, 0.1256], ["In", 0.437, 0.8182, 0.0484], ["O", 0.5744, 0.4013, 0.518], ["O", 0.7413, 0.669, 0.4005], ["O", 0.8586, 0.0354, 0.3744], ["O", 0.6418, 0.9518, 0.3056], ["In", 0.2475, 0.5991, 0.717], ["In", 0.8898, 0.687, 0.8841], ["In", 0.5662, 0.0849, 0.7261], ["In", 0.3197, 0.1576, 0.7107], ["In", 0.6752, 0.4936, 0.9391], ["In", 0.6255, 0.7741, 0.7747], ["O", 0.1838, 0.3074, 0.2226], ["O", 0.02, 0.7768, 0.011], ["O", 0.5287, 0.7391, 0.1981], ["In", 0.0639, 0.1172, 0.7185], ["In", 0.7217, 0.2924, 0.1502], ["O", 0.2275, 0.5905, 0.3644], ["O", 0.8466, 0.9899, 0.0395], ["In", 0.7942, 0.9888, 0.2081], ["O", 0.3061, 0.8126, 0.3297], ["O", 0.7104, 0.096, 0.6239], ["O", 0.9182, 0.8589, 0.8159], ["O", 0.6617, 0.9501, 0.8018], ["O", 0.8702, 0.189, 0.1808], ["In", 0.1726, 0.3543, 0.5883], ["In", 0.7437, 0.355, 0.5655], ["O", 0.5554, 0.6151, 0.9932], ["O", 0.4071, 0.4927, 0.1965], ["O", 0.0501, 0.3121, 0.7397], ["In", 0.3706, 0.9569, 0.4653], ["O", 0.7041, 0.4358, 0.2692], ["O", 0.9241, 0.0945, 0.8334], ["In", 0.4273, 0.6935, 0.55], ["In", 0.0113, 0.9637, 0.4395], ["O", 0.9951, 0.5384, 0.8927], ["O", 0.9542, 0.0195, 0.6015], ["O", 0.1772, 0.7329, 0.8092], ["O", 0.4917, 0.6225, 0.3963], ["O", 0.4539, 0.7498, 0.7311]]}, "notes_on_the_results": {"known_limit": "Against 12 measured cases on GaN and SiC, ten of this method's conduction edges were within about 0.8 eV, as often high as low. MgO's was about 3 eV too low, and that of an oxide of Al and Ti 1.5 eV too high. So a change in the barrier for electrons between insulators was no better than predicting none. "}, "run_times": ["r²SCAN and HSE06 on the channel's crystal in our DFT code (8 atoms): 8 s on 16 vCPUs (Intel Xeon).", "melt, quench and vibrations of the glass with PET-MAD, 6 runs (115 atoms): 1,498 to 3,510 s each on 4 vCPUs (AMD EPYC, Intel Xeon).", "r²SCAN relaxation of the glass in our DFT code, 6 runs (115 atoms): 99 to 531 s each on 16 vCPUs (AMD EPYC, Intel Xeon).", "levels of the glass in our DFT code, once with HSE06 and twice with dielectric-dependent PBE0, 6 runs (115 atoms): 359 to 813 s each on 16 vCPUs (AMD EPYC, Intel Xeon).", "melt and quench of the insulator on the channel with PET-MAD, 10 runs (290 atoms): 817 to 3,696 s each on 16 vCPUs (AMD EPYC, Intel Xeon).", "r²SCAN relaxation of the stack in our DFT code, 10 runs (386 atoms): 225 to 794 s each on 16 vCPUs (AMD EPYC, Intel Xeon)."]}